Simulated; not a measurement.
{"formula": "LaPdGe", "space_group": "I4_1md", "property": "electric field gradients and quadrupole couplings", "method": {"name": "r²SCAN", "program": "our DFT code", "known_error": "In our tests on 74 crystals, 83 quadrupole couplings of various elements lay typically 10% from the measured ones, and within 25% four times in five, though small ones can be far off."}, "notes": ["The gradients are for atoms at rest. Vzz is the tensor's principal value of largest size. A coupling is the size of eQVzz/h, for the isotope's tabulated quadrupole moment Q (Stone, IAEA, INDC(NDS)-0833, 2021).", "The gradient at Pd is what is left of large parts that cancel. In our repeats of gradients over 0.3 × 10²¹ V/m² that passed our other checks, our DFT code's and VASP's sizes differed by over a quarter at 3 of 36 sites of Pd and 12 of 55 of Pt."], "caution": "Some of these results are doubtful; see the notes after them.", "structure": {"cell": {"a": 4.287, "c": 15.123}, "sites": [["La", "4a", 0, 0, 0], ["Pd", "4a", 0, 0, 0.4154], ["Ge", "4a", 0, 0, 0.5813]], "relaxed_in": "r²SCAN", "starting_structure": "a guess, made by putting other elements into another crystal's structure, and relaxing or resizing it with learned potentials"}, "values": {"sites": {"La": {"Vzz_1e21_V_per_m2": -4.87, "asymmetry": 0.38, "Vzz_axis": "at right angles to c", "isotope": "139La", "quadrupole_coupling_size_MHz": 24.3, "highest_NQR_line_MHz": 5.13}, "Pd": {"Vzz_1e21_V_per_m2": 15.7, "asymmetry": 0.03, "isotope": "105Pd", "quadrupole_coupling_size_MHz": 251, "highest_NQR_line_MHz": 75.1}, "Ge": {"Vzz_1e21_V_per_m2": 1.75, "asymmetry": 0.01, "isotope": "73Ge", "quadrupole_coupling_size_MHz": 8.28, "highest_NQR_line_MHz": 1.38}}}, "ground_state": {"method": "r²SCAN", "program": "our DFT code", "energy_above_hull_meV_per_atom": 7, "magnetic_order": "none"}, "notes_on_the_results": {"notes": ["At Pd and Ge, a coarser mesh of k-points may change the gradient by up to a quarter, or by 0.04 × 10²¹ V/m² where it is small.", "The remaining notes are on the crystal's structure and ground state.", "The crystal lies 7 meV per atom above another structure of this formula, one built by analogy with a form of PrPdGe, in space group Pnma."]}, "run_times": {"this_property": ["Our DFT code, r²SCAN single point with electric field gradients (6 atoms, 3,087 k-points): 24 s on 16 vCPUs (AMD EPYC).", "Our DFT code, r²SCAN single point with electric field gradients (6 atoms, 1,728 k-points): 39 s on 4 vCPUs (AMD EPYC).", "Together these used 9.0 vCPU-minutes."]}}